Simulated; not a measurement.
{"formula": "Li2ScIO6", "space_group": "R3", "property": "point defect", "of": {"defect": "interstitial Li"}, "method": {"name": "r²SCAN supercell at one k-point, searched from several starting structures in PBEsol, corrected for its size, and set against HSE06's band edges", "program": "VASP 6.6.1, with our DFT code for the band edges and the permittivity, and pydefect 0.10.1 for the correction"}, "notes": ["Charges from +1 to −1 were calculated, in a supercell of 80 atoms whose images lie 10.2 Å apart. There, at one mean-value k-point, away from Γ, VASP relaxed six defect structures with PBEsol, and then, with r²SCAN, the best at each charge that the defect held. A relaxation stops, often at its first step in the second functional, once it is predicted to gain under 4 meV more in the first or 8 meV in the second, and that gain is counted. One that runs out of steps may have up to 50 meV left. The size correction (after Kumagai and Oba) uses a static permittivity of 13.2 to 19.9 by axis.", "Only its likeliest places were calculated, so a lower one may have been missed. Only the nearest neighbours are listed, so longer bonds may be left out.", "The remaining notes are on the crystal's structure and ground state.", "The gap in r²SCAN is typically 20 to 30% too narrow, by our tests."], "caution": "Some of these results are doubtful; see the notes after them.", "structure": {"cell": {"a": 5.124, "c": 13.735}, "sites": [["Li", "3a", 0, 0, 0], ["Li", "3a", 0, 0, 0.4889], ["Sc", "3a", 0, 0, 0.2123], ["I", "3a", 0, 0, 0.706], ["O", "9b", 0.0116, 0.3794, 0.4465], ["O", "9b", 0.0502, 0.6836, 0.2892]], "relaxed_in": "r²SCAN", "starting_structure": "a calculated one from the Alexandria database"}, "values": {"stable_charges": null, "transition_levels": null, "formation_energy_with_fermi_level_at_valence_band_top_eV": null, "formation_energy_with_fermi_level_in_mid_gap_eV": null}, "ground_state": {"method": "r²SCAN", "program": "our DFT code", "energy_above_hull_meV_per_atom": 0, "magnetic_order": "none"}, "notes_on_the_results": {"notes": ["The band edges are HSE06's, by our DFT code, 4.7 eV apart. Aligned by the mean electrostatic potential, HSE06's valence-band top lies 0.84 eV below r²SCAN's, and its conduction-band bottom 0.44 eV above r²SCAN's, whose gap is 3.39 eV with the supercell's settings. These values leave out spin–orbit coupling, which hardly changes the ground state's gap. Unless it is said below, a deep level stays put while those edges move, so its depth changes by that edge's shift.", "The defect's levels aren't settled, since at a charge of −1 a run didn't finish or didn't settle.", "The study goes on without counting those runs of the defect, so none of the numbers below is settled. As the Fermi level rises through the gap, the defect's charge goes from +1 to −1. (+1/−1) isn't settled: at a charge of 0, the search for a trapped electron found only one that has at most a quarter of its orbital on any one atom, and whose depth this method can't give. Such a carrier can still be a small polaron that one atom shares with its neighbours. By r²SCAN or r²SCAN+rVV10, with the self-interaction taken out, most that we examined had over two thirds of their orbital on seven atoms. Whatever that state's energy, the charges +1 and −1 cross 3.75 eV above the valence-band top and 0.91 eV below the conduction-band bottom, so the donor level is at least that deep. The charge of −1 may not be stable at all, since the state at a charge of 0 may lie lower.", "At a charge of +1, it has 6 O at 2.05 to 2.08 Å and 1 Li at 2.07 Å. At a charge of −1, it has 6 O at 2.07 to 2.10 Å, 1 Li at 2.13 Å and 1 I at 2.52 Å.", "Formation energy, not settled: 0.89 eV with the Fermi level in mid-gap (−1.44 eV at the valence-band top and 1.39 eV at the conduction-band bottom), with a chemical potential, counted from the element at 0 K, of −3.62 eV for Li, in equilibrium with I₂ gas at 1000 K and 1 bar, solid Sc₂O₃ from the Materials Project and solid Li₅IO₆ (structure by analogy). By these energies the crystal can't form from I₂ and O₂ at 1000 K and 1 bar (−1.06 eV for I and −1.10 eV for O), so the growth that needs the least of those gases is taken, whether or not it is the best. Where the energy is below zero, the defect would form until it had moved the Fermi level.", "At a charge of −1 at least one starting structure didn't settle, or rearranged the whole cell, and is left out. At a charge of −1 the defect has more electrons than its kind usually holds. The extra electrons may be trapped on the host's atoms beside it, and no run shows whether they would be lower if trapped far away.", "These further numbers aren't settled. A state at a charge of 0 isn't counted, since a carrier might trap itself more deeply. If it is counted, then by r²SCAN's own states, at +1, 0 and −1, the metastable (+1/0) lies 0.75 eV below the conduction-band bottom. At a charge of 0 the search for a trapped electron found one that is bound by 1.20 eV, but only 21% of it lies on its leading atom. The distortion that traps the electron costs 1.35 eV, so that its light would peak at 2.12 eV."], "on_the_method": {"known_error": "This sort of defect wasn't checked systematically, but donors' levels deeper than 0.1 eV were 0.4 eV from measured ones on average, and anion vacancies' 0.6 eV; formation energies were 0.5 eV off for Schottky and Frenkel pairs, nearly all in halides, and a like calculation of neutral oxygen vacancies was 0.8 eV off."}}, "run_times": {"this_property": ["Our DFT code, r²SCAN single point (10 atoms, 98 k-points): 10 s on 4 vCPUs (Intel Xeon).", "Our DFT code, HSE06 single point with band energies (10 atoms, 4×4×4 k-mesh, bands at 1 k-point): 15 s on 16 vCPUs (Intel Xeon).", "Our DFT code, r²SCAN single point with band energies (10 atoms, 6×6×6 k-mesh, bands at 4 k-points): 16 s on 4 vCPUs (Intel Xeon).", "Our DFT code, r²SCAN DFPT Γ-point phonons, permittivity and Born charges with their ground state (10 atoms, 98 k-points, further k-points of its own for the field's response): 22 s on 16 vCPUs (Intel Xeon).", "pydefect, finite-size charge corrections, 11 runs: 2 to 3 s each on 4 vCPUs (AMD EPYC), summing to 23 s.", "Its runs, timed or not, include those on the perfect crystal, and any on an element, but not those behind its hull of competing phases."]}}